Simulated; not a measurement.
{"material": "amorphous Y₀.₈Si₀.₂O₁.₆ on GaN", "family": "amorphous insulators on GaN and silicon carbide", "design": {"channel": "GaN", "host": "Y", "guest": "Si", "share": 0.2, "nitrogen": 0}, "what": "one periodic stack of amorphous Y₀.₈Si₀.₂O₁.₆ and GaN(0001), with two interfaces", "formula": "Ga120Y32H18N120O73Si8", "method": "Quenched from the melt with the learned potential PET-MAD, and partly relaxed in r²SCAN with the channel's inner planes held. The barriers use this stack's line-up, HSE06 edges for the channel, and dielectric-dependent PBE0 edges for the vibrating glass. The channel is two mirrored halves, whose backs are capped with hydrogen and face each other across a gap.", "check_against_measurements": {"summary": "Barriers for holes were compared with 18 photoemission values from three groups, mostly of simple oxides on GaN. A change of insulator within one group's values was 0.63 eV off, against 1.03 eV for predicting no change, but among the metal oxides alone it was hardly better than predicting no change. Barriers for electrons failed the same check (1.6 eV off, no better than no change), and oxynitrides, the interface's own dipole and the other properties are unchecked.", "properties": {"barrier for holes": {"bar": "missed, with an error in a change of 0.63 eV, where 0.5 was allowed and predicting no change gives 1.03", "least_change_taken_as_resolved": "0.65 eV"}}, "failed": {"barrier for electrons": "an error in a change of 1.63 eV, against a bar of 0.50 and 1.60 for predicting no change"}}, "known_limit": "Against 12 measured cases on GaN and SiC, ten of this method's conduction edges were within about 0.8 eV, as often high as low. MgO's was about 3 eV too low, and that of an oxide of Al and Ti 1.5 eV too high. So a change in the barrier for electrons between insulators was no better than predicting none.", "caveats": ["By our own rule, a cell is partly crystallised if its cations' strongest Bragg peak is over half a perfect crystal's. Glassy ones have 0.15 to 0.4 of it, and some lie between.", "The hybrid's gaps of these glasses can miss those of real films by about 2 eV either way. Silica's is 9.9 eV against a measured 8.9 (Afanas'ev and Stesmans, 2000), and MgO's barriers on GaN are 2.3 eV for holes and 0.1 for electrons, against a measured 1.2 and 2.8 (Supardan and colleagues, 2019)."], "quench_ps": 13.8, "partly_crystallised": false, "strongest_bragg_peak_of_the_cations": 0.281, "barriers_ev": {"electrons": 2.532, "holes": 0.585}, "r2scan_gap_at_one_k_point_ev": 2.105, "largest_force_left_ev_angstrom": 0.107, "structure_from_learned_potential": {"lattice_angstrom": [[9.567, 5.524, 0.0], [-9.567, 5.524, 0.0], [0.0, 0.0, 45.515]], "sites_fractional": [["Ga", 0.9976, 0.5014, 0.6138], ["Ga", 0.1676, 0.8362, 0.6165], ["Ga", 0.0002, 0.0038, 0.619], ["Ga", 0.1638, 0.3343, 0.6151], ["Ga", 0.3333, 0.67, 0.6129], ["Ga", 0.3279, 0.1663, 0.6167], ["Ga", 0.4932, 0.4987, 0.6181], ["Ga", 0.6676, 0.835, 0.6148], ["Ga", 0.5004, 0.0017, 0.6139], ["Ga", 0.6615, 0.3337, 0.6186], ["Ga", 0.8303, 0.6686, 0.6203], ["Ga", 0.8308, 0.167, 0.6129], ["N", 0.1647, 0.6676, 0.6014], ["N", 0.3342, 0.002, 0.6018], ["N", 0.1622, 0.1682, 0.6022], ["N", 0.3296, 0.4997, 0.602], ["N", 0.5026, 0.8369, 0.6005], ["N", 0.4965, 0.3339, 0.6032], ["N", 0.6636, 0.6651, 0.6036], ["N", 0.8333, 0.0006, 0.602], ["N", 0.6644, 0.1706, 0.602], ["N", 0.8287, 0.5019, 0.6039], ["N", 0.9971, 0.8342, 0.6042], ["N", 0.9993, 0.3352, 0.6007], ["Ga", 0.1663, 0.6672, 0.5587], ["Ga", 0.3331, 0.0003, 0.5592], ["Ga", 0.1657, 0.1662, 0.5595], ["Ga", 0.3333, 0.4993, 0.5591], ["Ga", 0.501, 0.8342, 0.5582], ["Ga", 0.4995, 0.3332, 0.5601], ["Ga", 0.6665, 0.6658, 0.5601], ["Ga", 0.8341, 0.9997, 0.5592], ["Ga", 0.6661, 0.1679, 0.559], ["Ga", 0.8317, 0.5005, 0.5601], ["Ga", 0.9989, 0.8332, 0.5606], ["Ga", 0.0008, 0.3339, 0.5584], ["N", 0.0, 0.5, 0.5453], ["N", 0.1667, 0.8333, 0.5453], ["N", 0.0, 0.0, 0.5453], ["N", 0.1667, 0.3333, 0.5453], ["N", 0.3333, 0.6667, 0.5453], ["N", 0.3333, 0.1667, 0.5453], ["N", 0.5, 0.5, 0.5453], ["N", 0.6667, 0.8333, 0.5453], ["N", 0.5, 0.0, 0.5453], ["N", 0.6667, 0.3333, 0.5453], ["N", 0.8333, 0.6667, 0.5453], ["N", 0.8333, 0.1667, 0.5453], ["Ga", 0.0, 0.5, 0.5023], ["Ga", 0.1667, 0.8333, 0.5023], ["Ga", 0.0, 0.0, 0.5023], ["Ga", 0.1667, 0.3333, 0.5023], ["Ga", 0.3333, 0.6667, 0.5023], ["Ga", 0.3333, 0.1667, 0.5023], ["Ga", 0.5, 0.5, 0.5023], ["Ga", 0.6667, 0.8333, 0.5023], ["Ga", 0.5, 0.0, 0.5023], ["Ga", 0.6667, 0.3333, 0.5023], ["Ga", 0.8333, 0.6667, 0.5023], ["Ga", 0.8333, 0.1667, 0.5023], ["N", 0.1667, 0.6667, 0.4883], ["N", 0.3333, 1.0, 0.4883], ["N", 0.1667, 0.1667, 0.4883], ["N", 0.3333, 0.5, 0.4883], ["N", 0.5, 0.8333, 0.4883], ["N", 0.5, 0.3333, 0.4883], ["N", 0.6667, 0.6667, 0.4883], ["N", 0.8333, 1.0, 0.4883], ["N", 0.6667, 0.1667, 0.4883], ["N", 0.8333, 0.5, 0.4883], ["N", 0.0, 0.8333, 0.4883], ["N", 1.0, 0.3333, 0.4883], ["Ga", 0.1667, 0.6667, 0.4453], ["Ga", 0.3333, 1.0, 0.4453], ["Ga", 0.1667, 0.1667, 0.4453], ["Ga", 0.3333, 0.5, 0.4453], ["Ga", 0.5, 0.8333, 0.4453], ["Ga", 0.5, 0.3333, 0.4453], ["Ga", 0.6667, 0.6667, 0.4453], ["Ga", 0.8333, 1.0, 0.4453], ["Ga", 0.6667, 0.1667, 0.4453], ["Ga", 0.8333, 0.5, 0.4453], ["Ga", 0.0, 0.8333, 0.4453], ["Ga", 1.0, 0.3333, 0.4453], ["N", 0.0, 0.5, 0.4312], ["N", 0.1667, 0.8333, 0.4312], ["N", 0.0, 0.0, 0.4312], ["N", 0.1667, 0.3333, 0.4312], ["N", 0.3333, 0.6667, 0.4312], ["N", 0.3333, 0.1667, 0.4312], ["N", 0.5, 0.5, 0.4312], ["N", 0.6667, 0.8333, 0.4312], ["N", 0.5, 0.0, 0.4312], ["N", 0.6667, 0.3333, 0.4312], ["N", 0.8333, 0.6667, 0.4312], ["N", 0.8333, 0.1667, 0.4312], ["Ga", 0.0, 0.5, 0.3882], ["Ga", 0.1667, 0.8333, 0.3882], ["Ga", 0.0, 0.0, 0.3882], ["Ga", 0.1667, 0.3333, 0.3882], ["Ga", 0.3333, 0.6667, 0.3882], ["Ga", 0.3333, 0.1667, 0.3882], ["Ga", 0.5, 0.5, 0.3882], ["Ga", 0.6667, 0.8333, 0.3882], ["Ga", 0.5, 0.0, 0.3882], ["Ga", 0.6667, 0.3333, 0.3882], ["Ga", 0.8333, 0.6667, 0.3882], ["Ga", 0.8333, 0.1667, 0.3882], ["N", 0.1667, 0.6667, 0.3741], ["N", 0.3333, 1.0, 0.3741], ["N", 0.1667, 0.1667, 0.3741], ["N", 0.3333, 0.5, 0.3741], ["N", 0.5, 0.8333, 0.3741], ["N", 0.5, 0.3333, 0.3741], ["N", 0.6667, 0.6667, 0.3741], ["N", 0.8333, 1.0, 0.3741], ["N", 0.6667, 0.1667, 0.3741], ["N", 0.8333, 0.5, 0.3741], ["N", 0.0, 0.8333, 0.3741], ["N", 1.0, 0.3333, 0.3741], ["H", 0.3333, 1.0, 0.3517], ["H", 0.1667, 0.1667, 0.3517], ["H", 0.3333, 0.5, 0.3517], ["H", 0.5, 0.8333, 0.3517], ["H", 0.6667, 0.6667, 0.3517], ["H", 0.6667, 0.1667, 0.3517], ["H", 0.8333, 0.5, 0.3517], ["H", 0.0, 0.8333, 0.3517], ["H", 1.0, 0.3333, 0.3517], ["Ga", 0.0011, 0.4952, 0.9992], ["Ga", 0.1684, 0.8327, 0.0079], ["Ga", 0.0032, 0.0026, 0.0008], ["Ga", 0.1674, 0.3352, 0.0041], ["Ga", 0.3348, 0.6644, 0.9974], ["Ga", 0.3345, 0.1693, 0.0028], ["Ga", 0.502, 0.5012, 0.0011], ["Ga", 0.6695, 0.8337, 0.0006], ["Ga", 0.5075, 0.0022, 0.997], ["Ga", 0.6644, 0.3294, 0.001], ["Ga", 0.8338, 0.6689, 0.9976], ["Ga", 0.836, 0.168, 0.9997], ["N", 0.1691, 0.6657, 0.014], ["N", 0.3372, 0.0016, 0.0128], ["N", 0.1683, 0.1662, 0.0159], ["N", 0.3364, 0.5028, 0.0146], ["N", 0.4994, 0.8326, 0.0132], ["N", 0.5002, 0.3329, 0.0157], ["N", 0.67, 0.6666, 0.0142], ["N", 0.8369, 0.0005, 0.0142], ["N", 0.6662, 0.1652, 0.0146], ["N", 0.8337, 0.5005, 0.0122], ["N", 0.0011, 0.8341, 0.0143], ["N", 0.0011, 0.3344, 0.0158], ["Ga", 0.1673, 0.6641, 0.0575], ["Ga", 0.3365, 0.0019, 0.0576], ["Ga", 0.1665, 0.1663, 0.0582], ["Ga", 0.3346, 0.5014, 0.0573], ["Ga", 0.4997, 0.8332, 0.0561], ["Ga", 0.5008, 0.3341, 0.0579], ["Ga", 0.6674, 0.6669, 0.0569], ["Ga", 0.8335, 0.0005, 0.057], ["Ga", 0.6666, 0.1661, 0.0569], ["Ga", 0.8335, 0.5004, 0.0561], ["Ga", 0.998, 0.8331, 0.0578], ["Ga", 0.9991, 0.3331, 0.0577], ["N", 0.0, 0.5, 0.0711], ["N", 0.1667, 0.8333, 0.0711], ["N", 0.0, 0.0, 0.0711], ["N", 0.1667, 0.3333, 0.0711], ["N", 0.3333, 0.6667, 0.0711], ["N", 0.3333, 0.1667, 0.0711], ["N", 0.5, 0.5, 0.0711], ["N", 0.6667, 0.8333, 0.0711], ["N", 0.5, 0.0, 0.0711], ["N", 0.6667, 0.3333, 0.0711], ["N", 0.8333, 0.6667, 0.0711], ["N", 0.8333, 0.1667, 0.0711], ["Ga", 0.0, 0.5, 0.1141], ["Ga", 0.1667, 0.8333, 0.1141], ["Ga", 0.0, 0.0, 0.1141], ["Ga", 0.1667, 0.3333, 0.1141], ["Ga", 0.3333, 0.6667, 0.1141], ["Ga", 0.3333, 0.1667, 0.1141], ["Ga", 0.5, 0.5, 0.1141], ["Ga", 0.6667, 0.8333, 0.1141], ["Ga", 0.5, 0.0, 0.1141], ["Ga", 0.6667, 0.3333, 0.1141], ["Ga", 0.8333, 0.6667, 0.1141], ["Ga", 0.8333, 0.1667, 0.1141], ["N", 0.1667, 0.6667, 0.1282], ["N", 0.3333, 1.0, 0.1282], ["N", 0.1667, 0.1667, 0.1282], ["N", 0.3333, 0.5, 0.1282], ["N", 0.5, 0.8333, 0.1282], ["N", 0.5, 0.3333, 0.1282], ["N", 0.6667, 0.6667, 0.1282], ["N", 0.8333, 1.0, 0.1282], ["N", 0.6667, 0.1667, 0.1282], ["N", 0.8333, 0.5, 0.1282], ["N", 0.0, 0.8333, 0.1282], ["N", 1.0, 0.3333, 0.1282], ["Ga", 0.1667, 0.6667, 0.1712], ["Ga", 0.3333, 1.0, 0.1712], ["Ga", 0.1667, 0.1667, 0.1712], ["Ga", 0.3333, 0.5, 0.1712], ["Ga", 0.5, 0.8333, 0.1712], ["Ga", 0.5, 0.3333, 0.1712], ["Ga", 0.6667, 0.6667, 0.1712], ["Ga", 0.8333, 1.0, 0.1712], ["Ga", 0.6667, 0.1667, 0.1712], ["Ga", 0.8333, 0.5, 0.1712], ["Ga", 0.0, 0.8333, 0.1712], ["Ga", 1.0, 0.3333, 0.1712], ["N", 0.0, 0.5, 0.1852], ["N", 0.1667, 0.8333, 0.1852], ["N", 0.0, 0.0, 0.1852], ["N", 0.1667, 0.3333, 0.1852], ["N", 0.3333, 0.6667, 0.1852], ["N", 0.3333, 0.1667, 0.1852], ["N", 0.5, 0.5, 0.1852], ["N", 0.6667, 0.8333, 0.1852], ["N", 0.5, 0.0, 0.1852], ["N", 0.6667, 0.3333, 0.1852], ["N", 0.8333, 0.6667, 0.1852], ["N", 0.8333, 0.1667, 0.1852], ["Ga", 0.0, 0.5, 0.2282], ["Ga", 0.1667, 0.8333, 0.2282], ["Ga", 0.0, 0.0, 0.2282], ["Ga", 0.1667, 0.3333, 0.2282], ["Ga", 0.3333, 0.6667, 0.2282], ["Ga", 0.3333, 0.1667, 0.2282], ["Ga", 0.5, 0.5, 0.2282], ["Ga", 0.6667, 0.8333, 0.2282], ["Ga", 0.5, 0.0, 0.2282], ["Ga", 0.6667, 0.3333, 0.2282], ["Ga", 0.8333, 0.6667, 0.2282], ["Ga", 0.8333, 0.1667, 0.2282], ["N", 0.1667, 0.6667, 0.2423], ["N", 0.3333, 1.0, 0.2423], ["N", 0.1667, 0.1667, 0.2423], ["N", 0.3333, 0.5, 0.2423], ["N", 0.5, 0.8333, 0.2423], ["N", 0.5, 0.3333, 0.2423], ["N", 0.6667, 0.6667, 0.2423], ["N", 0.8333, 1.0, 0.2423], ["N", 0.6667, 0.1667, 0.2423], ["N", 0.8333, 0.5, 0.2423], ["N", 0.0, 0.8333, 0.2423], ["N", 1.0, 0.3333, 0.2423], ["H", 0.3333, 1.0, 0.2647], ["H", 0.1667, 0.1667, 0.2647], ["H", 0.3333, 0.5, 0.2647], ["H", 0.5, 0.8333, 0.2647], ["H", 0.6667, 0.6667, 0.2647], ["H", 0.6667, 0.1667, 0.2647], ["H", 0.8333, 0.5, 0.2647], ["H", 0.0, 0.8333, 0.2647], ["H", 1.0, 0.3333, 0.2647], ["O", 0.1357, 0.3366, 0.6583], ["O", 0.9639, 0.0961, 0.8047], ["O", 0.176, 0.5013, 0.7813], ["O", 1.0, 0.4804, 0.655], ["O", 0.312, 0.4798, 0.89], ["O", 0.6553, 0.6542, 0.8111], ["Y", 0.1672, 0.1739, 0.6902], ["Y", 0.5108, 0.8283, 0.9358], ["O", 0.1843, 0.5759, 0.7058], ["Y", 0.052, 0.424, 0.7401], ["O", 0.3269, 0.6396, 0.8357], ["O", 0.5084, 0.4756, 0.9615], ["Y", 0.2605, 0.7826, 0.8654], ["O", 0.205, 0.3507, 0.7236], ["O", 0.5115, 0.9977, 0.9571], ["O", 0.5049, 0.4462, 0.8563], ["O", 0.7289, 0.9955, 0.9091], ["Y", 0.1656, 0.4614, 0.9268], ["O", 0.617, 0.1975, 0.8071], ["Y", 0.6663, 0.6876, 0.7588], ["Y", 0.956, 0.1561, 0.8762], ["O", 0.4678, 0.4883, 0.6581], ["O", 0.7787, 0.4941, 0.8441], ["Si", 0.4951, 0.3357, 0.9479], ["Y", 0.5804, 0.4068, 0.8135], ["Y", 0.0904, 0.8797, 0.7497], ["O", 0.3337, 0.6516, 0.9571], ["Y", 0.9093, 0.0446, 0.7555], ["O", 0.6569, 0.8468, 0.6567], ["O", 0.1205, 0.7629, 0.7842], ["Si", 0.4574, 0.0622, 0.8103], ["O", 0.9179, 0.7229, 0.8927], ["O", 0.3291, 0.2004, 0.9594], ["O", 0.5085, 0.3922, 0.7684], ["O", 0.8681, 0.7087, 0.9582], ["O", 0.7862, 0.5308, 0.7747], ["O", 0.5172, 0.9856, 0.6563], ["O", 0.7012, 0.9586, 0.7839], ["O", 0.3574, 0.1892, 0.7091], ["Y", 0.3476, 0.0103, 0.6835], ["Y", 0.7919, 0.8792, 0.8177], ["Si", 0.5094, 0.8376, 0.6667], ["O", 0.2174, 0.0868, 0.7663], ["O", 0.486, 0.8416, 0.8844], ["O", 0.1781, 0.9226, 0.8777], ["Y", 0.6876, 0.5225, 0.8863], ["O", 0.1686, 0.3157, 0.964], ["Si", 0.0144, 0.8697, 0.8741], ["O", 0.891, 0.8401, 0.7762], ["O", 0.9628, 0.3181, 0.903], ["O", 0.8409, 0.1908, 0.9615], ["O", 0.6452, 0.3247, 0.6594], ["O", 0.4267, 0.9909, 0.7765], ["Y", 0.4816, 0.6345, 0.8642], ["Y", 0.9343, 0.6695, 0.8109], ["O", 0.6261, 0.1307, 0.8841], ["Y", 0.7381, 0.2241, 0.9275], ["Y", 0.8026, 0.175, 0.805], ["O", 0.7303, 0.9973, 0.8511], ["Y", 0.1753, 0.1211, 0.8109], ["O", 0.792, 0.6509, 0.7229], ["O", 0.3761, 0.6986, 0.6523], ["O", 0.1497, 0.2236, 0.8527], ["O", 0.2024, 0.8603, 0.714], ["O", 0.2916, 0.3457, 0.8034], ["O", 0.8127, 0.666, 0.6616], ["Si", 0.8079, 0.5248, 0.7396], ["O", 0.012, 0.9972, 0.7177], ["Y", 0.3251, 0.2864, 0.881], ["O", 0.8852, 0.2319, 0.761], ["Y", 0.35, 0.5488, 0.6913], ["O", 0.4764, 0.8019, 0.7006], ["O", 0.6122, 0.3005, 0.961], ["O", 0.1329, 0.6213, 0.9005], ["Y", 0.4451, 0.1859, 0.7493], ["O", 0.985, 0.013, 0.6588], ["Si", 0.6361, 0.9925, 0.8798], ["O", 0.9612, 0.9673, 0.8895], ["O", 0.3847, 0.152, 0.8218], ["O", 0.4529, 0.699, 0.7653], ["O", 0.0462, 0.0294, 0.9603], ["O", 0.2876, 0.1338, 0.6552], ["Y", 0.9789, 0.6297, 0.9309], ["O", 0.5384, 0.0781, 0.718], ["Y", 0.6219, 0.4864, 0.6873], ["Y", 0.8189, 0.8439, 0.9264], ["O", 0.9717, 0.8578, 0.839], ["O", 0.9473, 0.3084, 0.8406], ["O", 0.6973, 0.3798, 0.7223], ["O", 0.7305, 0.8854, 0.7287], ["O", 0.5099, 0.5515, 0.7201], ["Y", 0.9406, 0.4647, 0.8689], ["O", 0.9652, 0.5653, 0.7319], ["O", 0.1628, 0.2101, 0.9151], ["O", 0.6469, 0.6932, 0.8985], ["O", 0.8103, 0.4484, 0.9102], ["O", 0.8463, 0.2017, 0.6528], ["Y", 0.5507, 0.9093, 0.7444], ["O", 0.5012, 0.3371, 0.9129], ["O", 0.6754, 0.8297, 0.9608], ["O", 0.406, 0.9225, 0.8298], ["O", 0.0304, 0.5105, 0.9599], ["Si", 0.1683, 0.1817, 0.949], ["Y", 0.707, 0.2203, 0.691], ["Y", 0.8349, 0.856, 0.6882], ["O", 0.1898, 0.8295, 0.6556], ["Y", 0.1709, 0.418, 0.8257], ["O", 0.0796, 0.635, 0.839], ["Y", 0.0789, 0.6698, 0.6885], ["Y", 0.3483, 0.4514, 0.7608], ["O", 0.9358, 0.3027, 0.7], ["Y", 0.2968, 0.7326, 0.7942], ["Si", 0.9888, 0.3342, 0.6664]]}, "structure_after_r2scan": {"lattice_angstrom": [[9.567, 5.524, 0.0], [-9.567, 5.524, 0.0], [0.0, 0.0, 45.515]], "sites_fractional": [["Ga", 0.9974, 0.5, 0.614], ["Ga", 0.1671, 0.8343, 0.6168], ["Ga", 0.9998, 0.0023, 0.6191], ["Ga", 0.1632, 0.3327, 0.6153], ["Ga", 0.3331, 0.6685, 0.613], ["Ga", 0.3273, 0.1643, 0.6169], ["Ga", 0.4928, 0.4971, 0.6183], ["Ga", 0.6673, 0.8339, 0.6149], ["Ga", 0.5, 1.0, 0.614], ["Ga", 0.661, 0.3322, 0.6187], ["Ga", 0.8296, 0.6668, 0.6204], ["Ga", 0.8303, 0.1658, 0.6131], ["N", 0.1646, 0.6661, 0.6015], ["N", 0.3337, 0.0002, 0.6019], ["N", 0.1621, 0.1672, 0.6022], ["N", 0.3293, 0.4983, 0.6021], ["N", 0.5023, 0.8356, 0.6004], ["N", 0.496, 0.3324, 0.6033], ["N", 0.6632, 0.664, 0.6036], ["N", 0.833, 0.9997, 0.602], ["N", 0.6639, 0.1691, 0.602], ["N", 0.8286, 0.5004, 0.6038], ["N", 0.997, 0.8328, 0.6042], ["N", 0.9991, 0.334, 0.6007], ["Ga", 0.1663, 0.6672, 0.5589], ["Ga", 0.3331, 0.0002, 0.5594], ["Ga", 0.1657, 0.1662, 0.5597], ["Ga", 0.3332, 0.499, 0.5593], ["Ga", 0.5011, 0.8342, 0.5583], ["Ga", 0.4994, 0.3331, 0.5604], ["Ga", 0.6665, 0.6656, 0.5603], ["Ga", 0.8341, 0.9996, 0.5593], ["Ga", 0.666, 0.1678, 0.5592], ["Ga", 0.8316, 0.5004, 0.5603], ["Ga", 0.9989, 0.8331, 0.5608], ["Ga", 0.0008, 0.3338, 0.5585], ["N", 0.0, 0.5, 0.5453], ["N", 0.1667, 0.8333, 0.5453], ["N", 0.0, 0.0, 0.5453], ["N", 0.1667, 0.3333, 0.5453], ["N", 0.3333, 0.6667, 0.5453], ["N", 0.3333, 0.1667, 0.5453], ["N", 0.5, 0.5, 0.5453], ["N", 0.6667, 0.8333, 0.5453], ["N", 0.5, 0.0, 0.5453], ["N", 0.6667, 0.3333, 0.5453], ["N", 0.8333, 0.6667, 0.5453], ["N", 0.8333, 0.1667, 0.5453], ["Ga", 0.0, 0.5, 0.5023], ["Ga", 0.1667, 0.8333, 0.5023], ["Ga", 0.0, 0.0, 0.5023], ["Ga", 0.1667, 0.3333, 0.5023], ["Ga", 0.3333, 0.6667, 0.5023], ["Ga", 0.3333, 0.1667, 0.5023], ["Ga", 0.5, 0.5, 0.5023], ["Ga", 0.6667, 0.8333, 0.5023], ["Ga", 0.5, 0.0, 0.5023], ["Ga", 0.6667, 0.3333, 0.5023], ["Ga", 0.8333, 0.6667, 0.5023], ["Ga", 0.8333, 0.1667, 0.5023], ["N", 0.1667, 0.6667, 0.4883], ["N", 0.3333, 1.0, 0.4883], ["N", 0.1667, 0.1667, 0.4883], ["N", 0.3333, 0.5, 0.4883], ["N", 0.5, 0.8333, 0.4883], ["N", 0.5, 0.3333, 0.4883], ["N", 0.6667, 0.6667, 0.4883], ["N", 0.8333, 1.0, 0.4883], ["N", 0.6667, 0.1667, 0.4883], ["N", 0.8333, 0.5, 0.4883], ["N", 0.0, 0.8333, 0.4883], ["N", 1.0, 0.3333, 0.4883], ["Ga", 0.1667, 0.6667, 0.4453], ["Ga", 0.3333, 1.0, 0.4453], ["Ga", 0.1667, 0.1667, 0.4453], ["Ga", 0.3333, 0.5, 0.4453], ["Ga", 0.5, 0.8333, 0.4453], ["Ga", 0.5, 0.3333, 0.4453], ["Ga", 0.6667, 0.6667, 0.4453], ["Ga", 0.8333, 1.0, 0.4453], ["Ga", 0.6667, 0.1667, 0.4453], ["Ga", 0.8333, 0.5, 0.4453], ["Ga", 0.0, 0.8333, 0.4453], ["Ga", 1.0, 0.3333, 0.4453], ["N", 0.0, 0.5, 0.4312], ["N", 0.1667, 0.8333, 0.4312], ["N", 0.0, 0.0, 0.4312], ["N", 0.1667, 0.3333, 0.4312], ["N", 0.3333, 0.6667, 0.4312], ["N", 0.3333, 0.1667, 0.4312], ["N", 0.5, 0.5, 0.4312], ["N", 0.6667, 0.8333, 0.4312], ["N", 0.5, 0.0, 0.4312], ["N", 0.6667, 0.3333, 0.4312], ["N", 0.8333, 0.6667, 0.4312], ["N", 0.8333, 0.1667, 0.4312], ["Ga", 0.0, 0.5, 0.3882], ["Ga", 0.1667, 0.8333, 0.3882], ["Ga", 0.0, 0.0, 0.3882], ["Ga", 0.1667, 0.3333, 0.3882], ["Ga", 0.3333, 0.6667, 0.3882], ["Ga", 0.3333, 0.1667, 0.3882], ["Ga", 0.5, 0.5, 0.3882], ["Ga", 0.6667, 0.8333, 0.3882], ["Ga", 0.5, 0.0, 0.3882], ["Ga", 0.6667, 0.3333, 0.3882], ["Ga", 0.8333, 0.6667, 0.3882], ["Ga", 0.8333, 0.1667, 0.3882], ["N", 0.1667, 0.6667, 0.3741], ["N", 0.3333, 1.0, 0.3741], ["N", 0.1667, 0.1667, 0.3741], ["N", 0.3333, 0.5, 0.3741], ["N", 0.5, 0.8333, 0.3741], ["N", 0.5, 0.3333, 0.3741], ["N", 0.6667, 0.6667, 0.3741], ["N", 0.8333, 1.0, 0.3741], ["N", 0.6667, 0.1667, 0.3741], ["N", 0.8333, 0.5, 0.3741], ["N", 0.0, 0.8333, 0.3741], ["N", 1.0, 0.3333, 0.3741], ["H", 0.3333, 1.0, 0.3517], ["H", 0.1667, 0.1667, 0.3517], ["H", 0.3333, 0.5, 0.3517], ["H", 0.5, 0.8333, 0.3517], ["H", 0.6667, 0.6667, 0.3517], ["H", 0.6667, 0.1667, 0.3517], ["H", 0.8333, 0.5, 0.3517], ["H", 0.0, 0.8333, 0.3517], ["H", 1.0, 0.3333, 0.3517], ["Ga", 0.0019, 0.4947, 0.9988], ["Ga", 0.1686, 0.8327, 0.0074], ["Ga", 0.0036, 0.0025, 0.0005], ["Ga", 0.1678, 0.335, 0.0036], ["Ga", 0.3353, 0.6641, 0.997], ["Ga", 0.3348, 0.1689, 0.0027], ["Ga", 0.5027, 0.5006, 0.0005], ["Ga", 0.6702, 0.8327, 0.9998], ["Ga", 0.5086, 0.001, 0.9962], ["Ga", 0.6645, 0.3284, 0.0008], ["Ga", 0.8348, 0.6685, 0.9973], ["Ga", 0.8365, 0.1673, 0.9994], ["N", 0.1697, 0.6659, 0.0138], ["N", 0.3384, 0.0015, 0.0125], ["N", 0.1689, 0.1661, 0.0158], ["N", 0.3373, 0.5024, 0.0144], ["N", 0.5006, 0.832, 0.0129], ["N", 0.5004, 0.3325, 0.0155], ["N", 0.6704, 0.6656, 0.014], ["N", 0.8371, 0.9994, 0.0141], ["N", 0.6667, 0.1646, 0.0143], ["N", 0.8342, 0.4997, 0.0121], ["N", 0.0016, 0.8343, 0.0143], ["N", 0.0018, 0.3339, 0.0156], ["Ga", 0.1674, 0.6641, 0.0572], ["Ga", 0.3368, 0.0019, 0.0573], ["Ga", 0.1664, 0.1664, 0.058], ["Ga", 0.3347, 0.5014, 0.057], ["Ga", 0.4999, 0.8331, 0.0558], ["Ga", 0.5008, 0.3342, 0.0577], ["Ga", 0.6674, 0.6668, 0.0566], ["Ga", 0.8333, 0.0002, 0.0567], ["Ga", 0.6666, 0.166, 0.0566], ["Ga", 0.8335, 0.5002, 0.0558], ["Ga", 0.9979, 0.8332, 0.0576], ["Ga", 0.9991, 0.333, 0.0575], ["N", 0.0, 0.5, 0.0711], ["N", 0.1667, 0.8333, 0.0711], ["N", 0.0, 0.0, 0.0711], ["N", 0.1667, 0.3333, 0.0711], ["N", 0.3333, 0.6667, 0.0711], ["N", 0.3333, 0.1667, 0.0711], ["N", 0.5, 0.5, 0.0711], ["N", 0.6667, 0.8333, 0.0711], ["N", 0.5, 0.0, 0.0711], ["N", 0.6667, 0.3333, 0.0711], ["N", 0.8333, 0.6667, 0.0711], ["N", 0.8333, 0.1667, 0.0711], ["Ga", 0.0, 0.5, 0.1141], ["Ga", 0.1667, 0.8333, 0.1141], ["Ga", 0.0, 0.0, 0.1141], ["Ga", 0.1667, 0.3333, 0.1141], ["Ga", 0.3333, 0.6667, 0.1141], ["Ga", 0.3333, 0.1667, 0.1141], ["Ga", 0.5, 0.5, 0.1141], ["Ga", 0.6667, 0.8333, 0.1141], ["Ga", 0.5, 0.0, 0.1141], ["Ga", 0.6667, 0.3333, 0.1141], ["Ga", 0.8333, 0.6667, 0.1141], ["Ga", 0.8333, 0.1667, 0.1141], ["N", 0.1667, 0.6667, 0.1282], ["N", 0.3333, 1.0, 0.1282], ["N", 0.1667, 0.1667, 0.1282], ["N", 0.3333, 0.5, 0.1282], ["N", 0.5, 0.8333, 0.1282], ["N", 0.5, 0.3333, 0.1282], ["N", 0.6667, 0.6667, 0.1282], ["N", 0.8333, 1.0, 0.1282], ["N", 0.6667, 0.1667, 0.1282], ["N", 0.8333, 0.5, 0.1282], ["N", 0.0, 0.8333, 0.1282], ["N", 1.0, 0.3333, 0.1282], ["Ga", 0.1667, 0.6667, 0.1712], ["Ga", 0.3333, 1.0, 0.1712], ["Ga", 0.1667, 0.1667, 0.1712], ["Ga", 0.3333, 0.5, 0.1712], ["Ga", 0.5, 0.8333, 0.1712], ["Ga", 0.5, 0.3333, 0.1712], ["Ga", 0.6667, 0.6667, 0.1712], ["Ga", 0.8333, 1.0, 0.1712], ["Ga", 0.6667, 0.1667, 0.1712], ["Ga", 0.8333, 0.5, 0.1712], ["Ga", 0.0, 0.8333, 0.1712], ["Ga", 1.0, 0.3333, 0.1712], ["N", 0.0, 0.5, 0.1852], ["N", 0.1667, 0.8333, 0.1852], ["N", 0.0, 0.0, 0.1852], ["N", 0.1667, 0.3333, 0.1852], ["N", 0.3333, 0.6667, 0.1852], ["N", 0.3333, 0.1667, 0.1852], ["N", 0.5, 0.5, 0.1852], ["N", 0.6667, 0.8333, 0.1852], ["N", 0.5, 0.0, 0.1852], ["N", 0.6667, 0.3333, 0.1852], ["N", 0.8333, 0.6667, 0.1852], ["N", 0.8333, 0.1667, 0.1852], ["Ga", 0.0, 0.5, 0.2282], ["Ga", 0.1667, 0.8333, 0.2282], ["Ga", 0.0, 0.0, 0.2282], ["Ga", 0.1667, 0.3333, 0.2282], ["Ga", 0.3333, 0.6667, 0.2282], ["Ga", 0.3333, 0.1667, 0.2282], ["Ga", 0.5, 0.5, 0.2282], ["Ga", 0.6667, 0.8333, 0.2282], ["Ga", 0.5, 0.0, 0.2282], ["Ga", 0.6667, 0.3333, 0.2282], ["Ga", 0.8333, 0.6667, 0.2282], ["Ga", 0.8333, 0.1667, 0.2282], ["N", 0.1667, 0.6667, 0.2423], ["N", 0.3333, 1.0, 0.2423], ["N", 0.1667, 0.1667, 0.2423], ["N", 0.3333, 0.5, 0.2423], ["N", 0.5, 0.8333, 0.2423], ["N", 0.5, 0.3333, 0.2423], ["N", 0.6667, 0.6667, 0.2423], ["N", 0.8333, 1.0, 0.2423], ["N", 0.6667, 0.1667, 0.2423], ["N", 0.8333, 0.5, 0.2423], ["N", 0.0, 0.8333, 0.2423], ["N", 1.0, 0.3333, 0.2423], ["H", 0.3333, 1.0, 0.2647], ["H", 0.1667, 0.1667, 0.2647], ["H", 0.3333, 0.5, 0.2647], ["H", 0.5, 0.8333, 0.2647], ["H", 0.6667, 0.6667, 0.2647], ["H", 0.6667, 0.1667, 0.2647], ["H", 0.8333, 0.5, 0.2647], ["H", 0.0, 0.8333, 0.2647], ["H", 1.0, 0.3333, 0.2647], ["O", 0.135, 0.3342, 0.6582], ["O", 0.9657, 0.0881, 0.8043], ["O", 0.1779, 0.4995, 0.781], ["O", 0.0003, 0.4794, 0.655], ["O", 0.3141, 0.4841, 0.8878], ["O", 0.6439, 0.6492, 0.8113], ["Y", 0.1675, 0.1704, 0.6905], ["Y", 0.5121, 0.8216, 0.9347], ["O", 0.1814, 0.5722, 0.7053], ["Y", 0.0522, 0.421, 0.7403], ["O", 0.3358, 0.6414, 0.8341], ["O", 0.5097, 0.473, 0.961], ["Y", 0.2623, 0.7711, 0.8648], ["O", 0.2046, 0.3485, 0.7235], ["O", 0.5152, 0.9931, 0.9564], ["O", 0.5087, 0.4439, 0.856], ["O", 0.7327, 0.9902, 0.9085], ["Y", 0.1674, 0.4597, 0.9258], ["O", 0.6212, 0.19, 0.8072], ["Y", 0.6636, 0.6874, 0.7585], ["Y", 0.9581, 0.1502, 0.8762], ["O", 0.4679, 0.4862, 0.6582], ["O", 0.7804, 0.4903, 0.8441], ["Si", 0.4953, 0.332, 0.9477], ["Y", 0.582, 0.4047, 0.8131], ["Y", 0.0894, 0.8751, 0.7504], ["O", 0.3344, 0.6504, 0.9568], ["Y", 0.9126, 0.04, 0.7553], ["O", 0.6573, 0.8456, 0.6566], ["O", 0.1239, 0.7604, 0.7845], ["Si", 0.4603, 0.0587, 0.8098], ["O", 0.9157, 0.7149, 0.893], ["O", 0.3297, 0.1987, 0.9592], ["O", 0.5074, 0.3878, 0.768], ["O", 0.8716, 0.7066, 0.958], ["O", 0.7855, 0.5237, 0.7756], ["O", 0.5162, 0.9834, 0.6561], ["O", 0.7037, 0.9506, 0.7835], ["O", 0.3589, 0.1878, 0.7088], ["Y", 0.3467, 0.006, 0.6839], ["Y", 0.7954, 0.8717, 0.8173], ["Si", 0.5097, 0.8361, 0.6667], ["O", 0.2139, 0.0847, 0.7659], ["O", 0.4891, 0.8384, 0.8838], ["O", 0.1763, 0.9067, 0.8763], ["Y", 0.6881, 0.5169, 0.8863], ["O", 0.171, 0.3158, 0.9637], ["Si", 0.0139, 0.8593, 0.8738], ["O", 0.8889, 0.8316, 0.7759], ["O", 0.9638, 0.3122, 0.903], ["O", 0.843, 0.1837, 0.9612], ["O", 0.6454, 0.3233, 0.6594], ["O", 0.4288, 0.9876, 0.776], ["Y", 0.4925, 0.6365, 0.8613], ["Y", 0.9396, 0.6599, 0.8111], ["O", 0.6347, 0.1284, 0.8832], ["Y", 0.7389, 0.2171, 0.9272], ["Y", 0.8055, 0.1668, 0.8049], ["O", 0.7328, 0.9887, 0.8507], ["Y", 0.1804, 0.1248, 0.811], ["O", 0.7891, 0.6451, 0.7234], ["O", 0.3774, 0.6966, 0.6523], ["O", 0.1512, 0.2216, 0.8525], ["O", 0.1994, 0.8573, 0.7141], ["O", 0.2946, 0.3482, 0.804], ["O", 0.8119, 0.6624, 0.6615], ["Si", 0.8065, 0.5207, 0.7403], ["O", 0.013, 0.9925, 0.7175], ["Y", 0.3276, 0.2931, 0.8807], ["O", 0.8876, 0.2263, 0.7609], ["Y", 0.3493, 0.5472, 0.6915], ["O", 0.4766, 0.8016, 0.7005], ["O", 0.6121, 0.2966, 0.9609], ["O", 0.1301, 0.6139, 0.9002], ["Y", 0.4427, 0.1815, 0.7494], ["O", 0.9838, 0.0105, 0.6587], ["Si", 0.6401, 0.9875, 0.8792], ["O", 0.9669, 0.9623, 0.8891], ["O", 0.3888, 0.1514, 0.8195], ["O", 0.453, 0.6978, 0.7638], ["O", 0.0477, 0.0292, 0.9601], ["O", 0.2862, 0.1291, 0.6551], ["Y", 0.9781, 0.6227, 0.9307], ["O", 0.5373, 0.0757, 0.7175], ["Y", 0.62, 0.4825, 0.6879], ["Y", 0.8204, 0.8387, 0.9256], ["O", 0.9665, 0.8415, 0.8391], ["O", 0.9478, 0.2996, 0.8407], ["O", 0.6973, 0.3765, 0.7226], ["O", 0.7318, 0.8836, 0.728], ["O", 0.5087, 0.5493, 0.7201], ["Y", 0.9369, 0.4534, 0.8688], ["O", 0.9645, 0.5624, 0.7326], ["O", 0.1651, 0.2107, 0.9148], ["O", 0.6491, 0.6899, 0.8976], ["O", 0.8089, 0.4408, 0.9103], ["O", 0.8458, 0.2014, 0.6528], ["Y", 0.5547, 0.9107, 0.744], ["O", 0.5004, 0.333, 0.9128], ["O", 0.6753, 0.8236, 0.9602], ["O", 0.404, 0.9187, 0.8294], ["O", 0.0312, 0.5059, 0.9597], ["Si", 0.1694, 0.1813, 0.9487], ["Y", 0.7069, 0.2194, 0.6912], ["Y", 0.8359, 0.8526, 0.6884], ["O", 0.1883, 0.8243, 0.6557], ["Y", 0.1724, 0.4211, 0.8261], ["O", 0.082, 0.6159, 0.8382], ["Y", 0.0751, 0.6668, 0.689], ["Y", 0.3483, 0.4492, 0.7609], ["O", 0.9357, 0.301, 0.7001], ["Y", 0.302, 0.732, 0.7932], ["Si", 0.9889, 0.333, 0.6666]]}, "definitions": "The barrier for holes is the channel's valence edge less the insulator's, and that for electrons is the insulator's conduction edge less the channel's. By our own rule, the glass's valence edge passes over one filled level for every 20 anions, which in oxides usually puts it 0.2 to 0.7 eV under the highest, and with nitrogen can put it further. Its conduction edge passes over up to as many empty levels that are spread over fewer than ten atoms.", "run_times": ["r²SCAN and HSE06 on the channel's crystal (4 atoms): 11 s on 16 vCPUs (Intel Xeon).", "melt, quench and vibrations of the glass with PET-MAD, 6 runs (104 atoms): 2,905 to 3,006 s each on 4 vCPUs (AMD EPYC).", "r²SCAN relaxation of the glass in the DFT code, 6 runs (104 atoms): 149 to 583 s each on 16 vCPUs (AMD EPYC, Intel Xeon).", "levels of the glass in the DFT code, once with HSE06 and twice with dielectric-dependent PBE0, 6 runs (104 atoms): 224 to 432 s each on 16 vCPUs (AMD EPYC, Intel Xeon).", "melt and quench of the insulator on the channel with PET-MAD, 10 runs (281 atoms): 1,035 to 2,093 s each on 16 vCPUs (AMD EPYC).", "r²SCAN relaxation of the stack in the DFT code, 10 runs (371 atoms): 319 to 1,442 s each on 16 vCPUs (AMD EPYC, Intel Xeon)."]}